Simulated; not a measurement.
{"formula": "Ca3La2Si4", "space_group": "P2_1/c", "property": "surface energy and band edges", "of": {"face": "(1 1 -1)", "termination": "half a plane of Ca, with La at 0.38 Å beneath it as cut"}, "method": {"name": "r²SCAN on a slab, with HSE06 for the band edges that are marked so", "program": "dft", "known_error": "In our tests on ten faces, ionisation energies were on average 0.4 eV off in HSE06 and 0.8 in r²SCAN, and up to 1.1 and 1.7 too low (MgO), and seven faces' affinities 0.3 and 0.4 eV off on average, and up to 0.9 and 1.2; the surface energy is untested."}, "notes": ["The band edges are the crystal's own, and leave out the face's states in the gap.", "The cut leaves half of one plane on each side, and a face that ends in a whole plane can have very different values.", "The slab is bare and stoichiometric. A learned potential (PET-OMat) chose its cut and starting positions, from which r²SCAN relaxed it, with its middle held. A reconstruction may have been missed."], "caution": "Some of these results are doubtful; see the notes after them.", "values": {"surface_energy_J_per_m2": 0.98, "ionisation_energy_eV": 2.51, "electron_affinity_eV": 2.27, "ionisation_energy_hse06_eV": 2.47, "electron_affinity_hse06_eV": 2.15, "gap_at_face_eV": 0.13, "empty_surface_states_below_conduction_bottom_eV": 0.11, "tensile_surface_stress_averaged_over_directions_N_per_m": 0.6, "outer_atoms_move_out_from_slab_middle_A": {"Ca": -0.16}}, "structure": {"cell": {"a": 8.017, "b": 8.001, "c": 7.623, "beta": 105.13}, "sites": [["Ca", "2a", 0, 0, 0], ["Ca", "4e", 0.257, 0.1812, 0.7481], ["La", "4e", 0.2985, 0.6876, 0.9084], ["Si", "4e", 0.0098, 0.6088, 0.114], ["Si", "4e", 0.4238, 0.0248, 0.1175]], "relaxed_in": "r²SCAN", "starting_structure": "a calculated one from the Alexandria database", "slab": {"atoms": 180, "thickness_A": 24.5, "surface_cell": {"a": 11.05, "b": 17.76, "gamma": 78.9}}}, "ground_state": {"method": "r²SCAN", "program": "dft", "energy_above_hull_meV_per_atom": 6, "magnetic_order": "none"}, "notes_on_the_results": {"notes": ["HSE06 was run on a mesh that is coarse for a slab with no gap, so its band edges are less sure.", "The cut breaks 10.4 Ca–Si (3.00 to 3.29 Å) and 6.2 La–Si (3.16 to 3.40 Å) bonds per nm², besides 4.2 Ca–Ca (3.48 to 3.51 Å), 4.2 Ca–La (3.65 to 3.71 Å), 2.1 La–La (3.94 Å) and 2.1 La–Si (3.94 Å) contacts, for the two new faces together.", "Another cut of this face gives 1.0 J/m², as the mean of its two sides.", "Another cut of this face gives 0.95 J/m², as the mean of its two sides.", "The remaining notes are on the crystal's structure and ground state.", "The crystal lies 6 meV per atom above another structure of this formula, one built by analogy with a form of Pr₂Sc₃Si₄, in space group Pnma.", "In r²SCAN, a gap as narrow as this crystal's is often half the real one, or less."]}, "run_times": {"this_property": ["The learned potential PET-OMat, first guess at the structure, which DFT may not use (18 atoms): 7 s on 4 vCPUs (AMD EPYC).", "The learned potential PET-OMat, screening and relaxations of candidate slabs, 3 runs (at most 128 atoms): from 51 s (1 face) to 6.3 min (15 faces) on 16 vCPUs (AMD EPYC), summing to 8.2 min.", "r²SCAN single point, 21 runs: from 8 s (18 atoms, 80 k-points) to 14 min (180 atoms, 20 k-points, cell with vacuum) on 16 vCPUs (Intel Xeon), summing to 63 min.", "r²SCAN single point, 2 runs: 42 s (18 atoms, 63 k-points) and 45 s (36 atoms, 6 k-points, cell with vacuum) on 4 vCPUs (Intel Xeon).", "r²SCAN relaxation in a fixed cell, 12 runs (cell with vacuum): from 20 s (36 atoms, 9 k-points, 5 steps) to 9.7 min (90 atoms, 16 k-points, 5 steps) on 16 vCPUs (Intel Xeon), summing to 34 min.", "r²SCAN relaxation in a fixed cell (180 atoms, 12 k-points, cell with vacuum, 5 steps): 8.0 min on 32 vCPUs (Intel Xeon).", "HSE06 single point with band energies, 3 runs (18 atoms, 36 k-points): from 35 s (bands at 7 k-points) to 63 s (bands at 17 k-points) on 32 vCPUs (Intel Xeon), summing to 2.4 min.", "r²SCAN single point with band energies, 2 runs (18 atoms, bands at 1 k-point): 23 s (36 k-points) and 23 s (40 k-points) on 4 vCPUs (Intel Xeon).", "r²SCAN single point with band energies, 3 runs (cell with vacuum): from 2.1 min (54 atoms, 16 k-points, bands at 20 k-points) to 23 min (180 atoms, 20 k-points, bands at 14 k-points) on 16 vCPUs (Intel Xeon), summing to 32 min.", "HSE06 single point, 5 runs (cell with vacuum): from 1.8 min (36 atoms, 6 k-points) to 17 min (108 atoms, 4 k-points) on 16 vCPUs (Intel Xeon), summing to 32 min.", "Together these used 51 vCPU-hours.", "These runs were for 5 cuts of its faces together."]}}